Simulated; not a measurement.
{"formula": "TaB3", "space_group": "C2/m", "property": "electric field gradients and quadrupole couplings", "method": {"name": "r²SCAN", "program": "dft", "known_error": "In our tests on 74 crystals, 83 quadrupole couplings of various elements lay typically 10% from the measured ones, and within 25% four times in five, though small ones can be far off."}, "notes": ["The gradients are for atoms at rest. Vzz is the tensor's principal value of largest size. A coupling is the size of eQVzz/h, for the isotope's tabulated quadrupole moment Q (Stone, IAEA, INDC(NDS)-0833, 2021). A site's number counts its element's sites in the structure's order.", "Spin–orbit coupling is left out, which can move the gradients at and beside Ta. In our tests it moved some heavy elements' by next to nothing, and Bi's in Bi₂Se₃ by over half."], "caution": "Some of these results are doubtful; see the notes after them.", "structure": {"cell": {"a": 3.079, "b": 5.312, "c": 8.396, "beta": 93.89}, "sites": [["Ta", "4i", 0.0365, 0, 0.1965], ["B", "4g", 0, 0.3339, 0], ["B", "8j", 0.0853, 0.3286, 0.3985]], "relaxed_in": "r²SCAN", "starting_structure": "a calculated one from the Open Quantum Materials Database"}, "values": {"sites": {"Ta": {"Vzz_1e21_V_per_m2": 1.36, "asymmetry": 0.67, "isotope": "181Ta", "quadrupole_coupling_size_MHz": 105, "highest_NQR_line_MHz": 21.3}, "B1": {"Vzz_1e21_V_per_m2": -0.07, "asymmetry": 0.76, "Vzz_axis": "along b (towards a neighbouring B)", "isotope": "11B", "quadrupole_coupling_size_MHz": 0.071, "highest_NQR_line_MHz": 0.039}, "B2": {"Vzz_1e21_V_per_m2": 0.6, "asymmetry": 0.61, "Vzz_axis": "at 61° to its shortest bond (to B)", "isotope": "11B", "quadrupole_coupling_size_MHz": 0.586, "highest_NQR_line_MHz": 0.311}}}, "ground_state": {"method": "r²SCAN", "program": "dft", "energy_above_hull_meV_per_atom": 130, "magnetic_order": "none"}, "notes_on_the_results": {"notes": ["By Löwdin's projections, B1's p orbital along the axis of Vzz holds 0.86 electrons, and the two across it 0.89 each on average; B2's p orbital along the axis of Vzz holds 0.79 electrons, and the two across it 0.85 each on average. These counts move charge from anions to cations, so they compare only between sites with like neighbours, and to about 0.03 electron. In our tests an imbalance of under 0.2 electron followed the gradient poorly.", "At Ta, a coarser mesh of k-points may change the gradient by up to a quarter, or by 0.04 × 10²¹ V/m² where it is small."]}, "run_times": {"this_property": ["r²SCAN single point with electric field gradients, 2 runs (8 atoms): 9 s (2,880 k-points) and 16 s (6,144 k-points) on 16 vCPUs (AMD EPYC).", "r²SCAN single point (8 atoms, 1,296 k-points): 7 s on 16 vCPUs (AMD EPYC).", "Together these used 8.5 vCPU-minutes."]}}